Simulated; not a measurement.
{"formula": "Gd3InO6", "space_group": "Cmc2_1", "property": "orbital make-up of the electronic states", "method": {"name": "r²SCAN, with Löwdin's projections of the states", "program": "our DFT code", "known_error": "In our tests on 61 crystals, our DFT code and VASP agreed within 0.05 eV on a centre and 1 point on a share nine times in ten, but another choice of orbitals often changes a share by 10 to 60% of itself, and typically moves a centre by 0.1 eV, or by 0.3 for an early metal's d and 0.7 for a metal's p."}, "notes": ["Our DFT code projects the states on free atoms' orbitals, made orthogonal by Löwdin's method, and our own script averages over energy, so counts and shares are approximate.", "A shell's centre is the mean energy of the middle 80% of its filled states, over all its element's atoms, and its marks are the means around their 10% and 90% points. Its count includes its share of the bonds, so a formally empty shell has one too.", "What a shell has below the lowest energy that is counted, as in the 2s bands of N, O and F, is left out, so its count can be short.", "r²SCAN puts Gd's filled 4f states about 3 eV too high, and its empty ones too low.", "Energies are from the valence-band top, and states are counted down to −12 eV, or −17 for In 5s. A shell may have gaps between its marks, so its centre is a mean and needn't be a level. Weight in a distant band can pull a mark far out, and the centre too.", "The shares of the highest filled and the lowest empty state are means over any states that are degenerate with them. Those within 0.3 eV can differ, since a flatter band nearby can outweigh that state.", "The d shell of Gd is wide enough to take in part of the neighbours' states, so its weight in the filled states can be too high.", "These states are calculated without spin–orbit coupling, which would split Gd 4f and In 5p.", "The remaining notes are on the crystal's structure and ground state.", "The gap in r²SCAN is typically 20 to 30% too narrow, by our tests.", "r²SCAN can choose the wrong magnetic order, or give one to a crystal that really has none."], "caution": "Some of these results are doubtful; see the notes after them.", "values": {"filled_shells": {"Gd 5d": {"electrons_per_atom": 1.2, "centre_eV": -2.23, "lower_mark_eV": -3.6, "upper_mark_eV": -0.9}, "Gd 4f": {"electrons_per_atom": 7.1, "centre_eV": -2.06, "lower_mark_eV": -2.5, "upper_mark_eV": -1.3}, "In 5s": {"electrons_per_atom": 0.6, "centre_eV": -4.7, "lower_mark_eV": -10.1, "upper_mark_eV": -3.0}, "In 5p": {"electrons_per_atom": 0.7, "centre_eV": -2.69, "lower_mark_eV": -3.6, "upper_mark_eV": -1.2}, "O 2p": {"electrons_per_atom": 4.9, "centre_eV": -1.68, "lower_mark_eV": -3.3, "upper_mark_eV": -0.4}}, "shares_within_0.3_eV_of_the_valence_band_top_percent": {"O 2p": 84, "Gd 4f": 11, "Gd 5d": 2, "the rest": 3}, "shares_within_0.3_eV_of_the_conduction_band_bottom_percent": {"In 5s": 26, "O 2p": 21, "In 5p": 4, "Gd 5d": 3, "Gd 4f": 3, "the rest": 43}, "shares_of_the_highest_filled_state_percent": {"O 2p": 82, "Gd 4f": 13, "Gd 5d": 3, "the rest": 2}, "shares_of_the_lowest_empty_state_percent": {"In 5s": 25, "O 2p": 19, "In 5p": 3, "Gd 5d": 3, "Gd 4f": 2, "the rest": 49}}, "structure": {"cell": {"a": 9.037, "b": 11.318, "c": 5.633}, "sites": [["Gd", "4a", 0, 0.1014, 0], ["Gd", "8b", 0.1957, 0.3939, 0.0521], ["In", "4a", 0, 0.3166, 0.5689], ["O", "4a", 0, 0.2807, 0.2169], ["O", "4a", 0, 0.4734, 0.7641], ["O", "8b", 0.1604, 0.0176, 0.2757], ["O", "8b", 0.1635, 0.2347, 0.7705]], "relaxed_in": "r²SCAN", "starting_structure": "a calculated one from the Alexandria database"}, "ground_state": {"method": "r²SCAN", "program": "our DFT code", "energy_above_hull_meV_per_atom": 45, "magnetic_order": "antiferromagnetic", "kind_of_order_is_decided_in_this_method": false}, "notes_on_the_results": {"notes": ["The rest of the states lies in shells that aren't named, such as most elements' outer s, or in no orbital, as between the atoms. At the conduction-band bottom it is so large that the named shells are a poor description. Most metals' empty p shells aren't projected on, so their neighbours' counts and shares take in part of that weight.", "The remaining notes are on the crystal's structure and ground state.", "Another structure of this formula, one from the Materials Project in space group R-3, lies 37 meV per atom below the crystal.", "The magnetic order is undecided, since the lowest states are too close to rank with confidence.", "The gap depends on the order: in r²SCAN and on the same k-points, another state, with a net moment of 7.0 μB per formula unit, has a gap that is 0.07 eV wider."]}, "run_times": {"this_property": ["Our DFT code, r²SCAN single point with density of states (20 atoms, 80 k-points, 640-point k-mesh for the density of states, spin-polarised): 3.4 min on 16 vCPUs (AMD EPYC)."]}}